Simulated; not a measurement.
{"material": "amorphous Si₅₅B₂₉H₁₁C₅ at 2.268 g/cm³", "family": "covalent amorphous films", "design": {"base": "Si", "second": "C", "second_percent": 5, "third": "B", "third_percent": 29, "fourth": "H", "fourth_percent": 11, "packing": 98}, "nominal_atomic_percent": {"B": 29.0, "C": 5.0, "H": 11.0, "Si": 55.0}, "method": "One cell of this glass, which learned potentials quenched from the melt and DFT then relaxed. One cell's values scatter about the glass's. Springs hindered gas molecules from forming while it was hot, and where there is Si they also hinder any O from bonding to C or H. The density is an input. So fast a quench leaves far more dangling bonds than a real film has, and the composition may really crystallise or unmix. VASP then calculated the cells in r²SCAN+rVV10 at one k-point, without spin. A learned potential proposes how the ions follow a strain or a field, and directions in which it slides are pinned. That can leave one cell's modulus a fifth too high. The moduli are Voigt's averages, an upper bound. Neighbours are counted within 0.4 Å of the sum of their covalent radii but not across four-membered rings, and their means are over the atoms other than hydrogen. The mean bond length averages each kind of bond's median, and leaves out bonds to hydrogen. The formation energy is from the elements' crystals and molecules, with no correction. The electrons' responses are plain r²SCAN's. The spectrum is of independent electrons on a finer mesh, with the empty bands raised by HSE06's shift. The index is at 633 nm, from ε∞ in a finite field, with that spectrum's dispersion.", "check_against_measurements": {"summary": "Against measurements on deposited films, at their measured densities, this method's mean error, and its root-mean-square error in a change, were: Young's modulus 15% high and 31% (9 cases, and 4 with no value); index 31% high and 76% (10 cases, and 7 with no value); dielectric constant κ 4% low and 23% (13 cases, and 1 with no value). Over amorphous materials of all sorts, they were 1% high and 2% for 50 bond lengths, and 1% high and 13% for 53 coordination numbers. The index did no better than predicting no change. No formation energy or thermal conductivity was compared.", "properties": {"Young's modulus": {"bar": "missed, with an error in a change of 31%, against a bar of 22% and 143% for predicting no change", "least_change_taken_as_resolved": "37%"}, "dielectric constant κ": {"bar": "missed, with an error in a change of 23%, against a bar of 15% and 40% for predicting no change", "least_change_taken_as_resolved": "27%"}, "mean bond length": {"bar": "missed, with an error in a change of 2.7% among films, against a bar of 2% and 22% for predicting no change", "least_change_taken_as_resolved": "4%"}, "mean coordination number": {"bar": "missed, with an error in a change of 13% (15% among films), against a bar of 10% and 69% for predicting no change", "least_change_taken_as_resolved": "17%"}}, "failed": {"refractive index": "an error in a change of 76%, against a bar of 3.5% and 18% for predicting no change"}}, "atoms_in_the_cell": {"B": 32, "C": 5, "H": 12, "Si": 60}, "density_g_per_cm3": 2.268, "youngs_modulus_gpa": 134.398, "mean_coordination": 4.454, "mean_bond_length_angstrom": 2.12, "formation_energy_ev_per_atom": 0.273, "pressure_gpa": -1.256, "bulk_modulus_gpa": 83.771, "shear_modulus_gpa": 54.518, "hse06_gap_between_levels_at_gamma_ev": 0.616, "failures": ["It gave no response to a field. Its ε∞ was very uneven or far too large, as a level in the gap can make it, and is left out."], "structure_from_the_learned_potential": {"cubic_cell_side_angstrom": 11.548, "positions_angstrom": {"B": [[10.609, 3.817, 0.726], [2.133, 7.739, 1.684], [0.744, 3.462, 0.686], [7.652, 10.193, 2.923], [1.803, 4.781, 1.088], [11.378, 3.531, 10.717], [11.413, 0.006, 0.241], [10.284, 1.621, 7.355], [2.496, 7.545, 11.382], [0.936, 1.184, 1.067], [1.281, 6.534, 0.576], [7.182, 10.545, 4.494], [5.485, 4.406, 8.679], [8.412, 10.495, 1.384], [3.834, 7.783, 2.447], [9.818, 3.025, 11.056], [4.302, 6.036, 2.809], [6.48, 3.305, 7.823], [10.123, 5.386, 1.067], [5.556, 5.606, 3.925], [11.242, 0.295, 1.913], [2.688, 6.693, 3.178], [5.901, 10.62, 3.342], [10.542, 10.936, 5.012], [9.769, 11.46, 0.997], [5.774, 2.86, 6.247], [1.37, 6.052, 2.239], [4.779, 3.387, 7.501], [7.732, 5.781, 11.531], [7.076, 4.969, 8.135], [2.765, 4.99, 2.624], [3.607, 8.379, 0.808]], "C": [[6.152, 1.473, 5.692], [6.284, 0.154, 8.56], [8.776, 1.002, 7.249], [10.154, 9.934, 6.209], [7.083, 10.232, 6.036]], "H": [[9.09, 6.565, 6.888], [5.89, 5.597, 8.193], [0.393, 10.552, 11.406], [0.474, 10.965, 8.585], [9.839, 8.949, 5.841], [5.201, 4.501, 9.829], [8.868, 5.409, 0.558], [1.42, 8.646, 1.977], [8.099, 5.276, 2.473], [10.983, 9.752, 6.899], [7.044, 4.835, 0.254], [10.313, 2.817, 7.535]], "Si": [[5.831, 11.488, 6.794], [0.808, 1.764, 10.602], [3.619, 10.629, 7.011], [5.69, 1.038, 3.922], [0.523, 3.026, 4.469], [3.916, 4.592, 0.891], [9.902, 7.619, 9.679], [2.301, 0.592, 5.77], [7.182, 4.51, 3.356], [2.997, 2.345, 7.465], [6.886, 6.932, 4.71], [10.419, 8.334, 2.416], [10.744, 4.909, 4.825], [8.923, 9.769, 9.413], [4.197, 2.278, 0.113], [2.547, 5.592, 10.78], [8.615, 3.956, 5.14], [1.643, 4.296, 7.448], [9.229, 1.432, 2.239], [2.119, 7.497, 4.964], [6.389, 8.516, 6.36], [6.156, 10.965, 1.304], [11.264, 0.691, 8.825], [4.333, 9.336, 3.692], [10.954, 6.09, 2.82], [3.999, 10.331, 0.394], [8.647, 10.647, 7.12], [8.245, 2.005, 10.546], [5.881, 10.267, 9.578], [3.378, 1.353, 3.703], [2.075, 9.843, 4.295], [9.699, 0.171, 10.491], [6.307, 8.032, 8.706], [2.978, 1.468, 9.713], [7.005, 2.387, 2.461], [8.111, 8.185, 2.96], [3.32, 10.574, 9.482], [8.94, 0.117, 4.09], [3.96, 8.499, 6.09], [10.863, 7.119, 0.302], [7.937, 5.707, 6.479], [11.485, 1.063, 5.735], [7.179, 7.475, 0.869], [7.405, 1.61, 8.464], [0.326, 7.045, 8.532], [6.407, 1.611, 0.414], [11.462, 10.367, 3.32], [2.239, 8.29, 9.513], [4.944, 6.871, 0.93], [8.065, 1.688, 5.669], [11.343, 2.487, 2.312], [7.882, 6.253, 9.565], [7.441, 9.537, 11.316], [0.733, 4.873, 9.494], [0.639, 6.138, 6.303], [3.758, 5.226, 7.426], [2.894, 0.754, 1.453], [4.636, 4.392, 5.353], [2.789, 3.581, 4.067], [4.063, 7.396, 8.255]]}}, "structure_relaxed_by_dft": {"cubic_cell_side_angstrom": 11.548, "positions_angstrom": {"B": [[10.607, 3.856, 0.674], [2.185, 7.669, 1.747], [0.734, 3.499, 0.611], [7.637, 10.195, 2.969], [1.798, 4.789, 1.08], [11.36, 3.545, 10.652], [11.339, 11.482, 0.146], [10.275, 1.638, 7.391], [2.452, 7.605, 11.368], [0.892, 1.113, 1.011], [1.269, 6.573, 0.611], [7.146, 10.56, 4.544], [5.502, 4.525, 8.734], [8.278, 10.562, 1.391], [3.882, 7.737, 2.445], [9.803, 3.071, 11.002], [4.361, 6.011, 2.778], [6.517, 3.342, 8.017], [10.188, 5.424, 1.039], [5.609, 5.569, 3.866], [11.173, 0.219, 1.855], [2.743, 6.603, 3.198], [5.853, 10.643, 3.381], [10.558, 10.938, 5.07], [9.722, 11.343, 0.944], [5.552, 2.834, 6.234], [1.389, 6.051, 2.259], [4.882, 3.364, 7.683], [7.767, 5.808, 11.514], [7.116, 5.007, 8.16], [2.785, 4.947, 2.578], [3.57, 8.392, 0.829]], "C": [[6.097, 1.479, 5.74], [6.255, 0.195, 8.59], [8.767, 0.994, 7.284], [10.169, 9.921, 6.275], [7.064, 10.228, 6.075]], "H": [[9.165, 6.438, 6.857], [5.982, 5.656, 8.108], [0.353, 10.492, 11.302], [0.453, 10.971, 8.631], [9.865, 8.931, 5.891], [5.189, 4.747, 9.865], [8.932, 5.661, 0.595], [1.486, 8.637, 2.127], [8.188, 5.251, 2.444], [10.99, 9.734, 6.981], [7.153, 4.817, 0.277], [10.303, 2.843, 7.552]], "Si": [[5.791, 11.489, 6.831], [0.898, 1.803, 10.572], [3.576, 10.657, 6.993], [5.679, 1.067, 3.94], [0.5, 2.993, 4.398], [3.92, 4.627, 0.84], [9.946, 7.643, 9.664], [2.349, 0.765, 5.917], [7.238, 4.493, 3.304], [3.075, 2.391, 7.512], [6.875, 6.918, 4.733], [10.37, 8.304, 2.449], [10.703, 4.841, 4.789], [8.865, 9.725, 9.404], [4.218, 2.29, 0.161], [2.432, 5.631, 10.782], [8.592, 3.894, 5.113], [1.766, 4.352, 7.438], [9.218, 1.315, 2.263], [2.102, 7.333, 4.972], [6.363, 8.504, 6.368], [6.127, 10.995, 1.365], [11.284, 0.72, 8.885], [4.333, 9.294, 3.708], [10.974, 6.085, 2.851], [3.983, 10.354, 0.458], [8.646, 10.63, 7.154], [8.269, 1.984, 10.58], [5.922, 10.263, 9.554], [3.376, 1.341, 3.739], [1.897, 9.376, 3.748], [9.64, 0.109, 10.423], [6.342, 8.044, 8.71], [3.068, 1.524, 9.758], [7.041, 2.368, 2.469], [8.05, 8.186, 2.976], [3.393, 10.623, 9.486], [8.935, 0.112, 4.174], [3.85, 8.568, 6.017], [10.874, 7.233, 0.305], [7.952, 5.655, 6.45], [11.521, 1.075, 5.772], [7.172, 7.488, 0.861], [7.422, 1.622, 8.503], [0.347, 7.057, 8.506], [6.414, 1.618, 0.43], [11.367, 10.364, 3.335], [2.278, 8.325, 9.461], [4.94, 6.894, 0.88], [8.018, 1.66, 5.705], [11.312, 2.48, 2.214], [7.934, 6.267, 9.566], [7.366, 9.54, 11.283], [0.732, 4.868, 9.434], [0.571, 6.056, 6.29], [3.877, 5.28, 7.376], [2.843, 0.76, 1.484], [4.658, 4.412, 5.27], [2.763, 3.566, 4.035], [4.125, 7.455, 8.175]]}}, "run_times": ["melt and quenches on learned NEPs in LAMMPS, and an anneal on PET-MAD-S 1.6, 6 runs (105 to 111 atoms): 3,673 to 6,217 s each on 4 vCPUs (AMD EPYC, Intel Xeon).", "r²SCAN+rVV10 relaxation in VASP, 6 runs (105 to 111 atoms): 377 to 808 s each on 16 vCPUs (AMD EPYC, Intel Xeon).", "r²SCAN response to a field in VASP, with no result, 2 runs: 36 to 56 s each on 16 vCPUs (Intel Xeon).", "r²SCAN+rVV10 elastic constants in VASP, 6 runs (105 to 111 atoms): 533 to 1,188 s each on 16 vCPUs (AMD EPYC).", "HSE06 levels in VASP, 4 runs (109 to 111 atoms): 69 to 164 s each on 16 vCPUs (AMD EPYC).", "r²SCAN optical spectrum in VASP, 4 runs (109 to 111 atoms): 200 to 512 s each on 16 vCPUs (AMD EPYC, Intel Xeon).", "r²SCAN response to a field in VASP, 2 runs (109 to 111 atoms): 891 to 1,443 s each on 16 vCPUs (AMD EPYC, Intel Xeon).", "r²SCAN+rVV10 force constants in VASP, 2 runs (109 to 111 atoms): 381 to 618 s each on 16 vCPUs (AMD EPYC)."]}